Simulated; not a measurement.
{"material": "amorphous Ge₀.₅Ta₀.₅O₁.₉₃N₀.₂₁ on GaN", "family": "amorphous insulators on GaN and silicon carbide", "design": {"channel": "GaN", "host": "Ta", "guest": "Ge", "share": 0.5, "nitrogen": 0.1}, "what": "one periodic stack of amorphous Ge₀.₅Ta₀.₅O₁.₉₃N₀.₂₁ and GaN(0001), with two interfaces", "formula": "Ga120Ta18Ge18H18N128O78", "method": "Quenched from the melt with the learned potential PET-MAD, and partly relaxed in r²SCAN with the channel's inner planes held. The barriers use this stack's line-up, HSE06 edges for the channel, and dielectric-dependent PBE0 edges for the vibrating glass. The channel is two mirrored halves, whose backs are capped with hydrogen and face each other across a gap.", "check_against_measurements": {"summary": "Barriers for holes were compared with 18 photoemission values from three groups, mostly of simple oxides on GaN. A change of insulator within one group's values was 0.63 eV off, against 1.03 eV for predicting no change, but among the metal oxides alone it was hardly better than predicting no change. Barriers for electrons failed the same check (1.6 eV off, no better than no change), and oxynitrides, the interface's own dipole and the other properties are unchecked.", "properties": {"barrier for holes": {"bar": "missed, with an error in a change of 0.63 eV, where 0.5 was allowed and predicting no change gives 1.03", "least_change_taken_as_resolved": "0.65 eV"}}, "failed": {"barrier for electrons": "an error in a change of 1.63 eV, against a bar of 0.50 and 1.60 for predicting no change"}}, "known_limit": "Against 12 measured cases on GaN and SiC, ten of this method's conduction edges were within about 0.8 eV, as often high as low. MgO's was about 3 eV too low, and that of an oxide of Al and Ti 1.5 eV too high. So a change in the barrier for electrons between insulators was no better than predicting none.", "caveats": ["By our own rule, a cell is partly crystallised if its cations' strongest Bragg peak is over half a perfect crystal's. Glassy ones have 0.15 to 0.4 of it, and some lie between.", "The hybrid's gaps of these glasses can miss those of real films by about 2 eV either way. Silica's is 9.9 eV against a measured 8.9 (Afanas'ev and Stesmans, 2000), and MgO's barriers on GaN are 2.3 eV for holes and 0.1 for electrons, against a measured 1.2 and 2.8 (Supardan and colleagues, 2019)."], "against_photoemission": "This very pair wasn't compared. In the check's Ta₂O₅ on GaN, the insulator's conduction edge over the channel's valence edge is 0.78 eV above one group's measured value, and the barrier for holes is 0.44 eV above one group's measured value. Nitrogen moves the valence edge, and this design may miss by another amount.", "quench_ps": 13.8, "partly_crystallised": false, "strongest_bragg_peak_of_the_cations": 0.363, "barriers_ev": {"electrons": 1.371, "holes": 0.823}, "r2scan_gap_at_one_k_point_ev": 1.416, "largest_force_left_ev_angstrom": 0.092, "structure_from_learned_potential": {"lattice_angstrom": [[9.567, 5.524, 0.0], [-9.567, 5.524, 0.0], [0.0, 0.0, 48.209]], "sites_fractional": [["Ga", 0.0, 0.5014, 0.5783], ["Ga", 0.1737, 0.8375, 0.5803], ["Ga", 0.001, 0.0055, 0.5805], ["Ga", 0.1678, 0.3357, 0.5804], ["Ga", 0.3354, 0.672, 0.58], ["Ga", 0.3357, 0.1696, 0.5828], ["Ga", 0.5022, 0.501, 0.5818], ["Ga", 0.6604, 0.8317, 0.5835], ["Ga", 0.5049, 0.0077, 0.5817], ["Ga", 0.6737, 0.346, 0.5819], ["Ga", 0.8449, 0.6774, 0.5842], ["Ga", 0.8309, 0.1688, 0.5819], ["N", 0.1687, 0.6684, 0.567], ["N", 0.3382, 0.0056, 0.5684], ["N", 0.1689, 0.1685, 0.5681], ["N", 0.3357, 0.5036, 0.5685], ["N", 0.5008, 0.8387, 0.5681], ["N", 0.5026, 0.3363, 0.569], ["N", 0.6729, 0.6698, 0.5704], ["N", 0.829, 0.9989, 0.5696], ["N", 0.6715, 0.1775, 0.5685], ["N", 0.8382, 0.5116, 0.5677], ["N", 0.0063, 0.8414, 0.5688], ["N", 0.9986, 0.3329, 0.5678], ["Ga", 0.1673, 0.667, 0.5271], ["Ga", 0.3345, 0.0013, 0.5281], ["Ga", 0.1674, 0.1666, 0.5279], ["Ga", 0.3338, 0.5004, 0.5279], ["Ga", 0.5006, 0.8344, 0.5279], ["Ga", 0.5003, 0.3335, 0.5284], ["Ga", 0.6682, 0.6673, 0.5291], ["Ga", 0.832, 0.9995, 0.5285], ["Ga", 0.6676, 0.1685, 0.5282], ["Ga", 0.8333, 0.5018, 0.5277], ["Ga", 0.0002, 0.8336, 0.5281], ["Ga", 0.9994, 0.3326, 0.5276], ["N", 0.0, 0.5, 0.5148], ["N", 0.1667, 0.8333, 0.5148], ["N", 0.0, 0.0, 0.5148], ["N", 0.1667, 0.3333, 0.5148], ["N", 0.3333, 0.6667, 0.5148], ["N", 0.3333, 0.1667, 0.5148], ["N", 0.5, 0.5, 0.5148], ["N", 0.6667, 0.8333, 0.5148], ["N", 0.5, 0.0, 0.5148], ["N", 0.6667, 0.3333, 0.5148], ["N", 0.8333, 0.6667, 0.5148], ["N", 0.8333, 0.1667, 0.5148], ["Ga", 0.0, 0.5, 0.4742], ["Ga", 0.1667, 0.8333, 0.4742], ["Ga", 0.0, 0.0, 0.4742], ["Ga", 0.1667, 0.3333, 0.4742], ["Ga", 0.3333, 0.6667, 0.4742], ["Ga", 0.3333, 0.1667, 0.4742], ["Ga", 0.5, 0.5, 0.4742], ["Ga", 0.6667, 0.8333, 0.4742], ["Ga", 0.5, 0.0, 0.4742], ["Ga", 0.6667, 0.3333, 0.4742], ["Ga", 0.8333, 0.6667, 0.4742], ["Ga", 0.8333, 0.1667, 0.4742], ["N", 0.1667, 0.6667, 0.461], ["N", 0.3333, 1.0, 0.461], ["N", 0.1667, 0.1667, 0.461], ["N", 0.3333, 0.5, 0.461], ["N", 0.5, 0.8333, 0.461], ["N", 0.5, 0.3333, 0.461], ["N", 0.6667, 0.6667, 0.461], ["N", 0.8333, 1.0, 0.461], ["N", 0.6667, 0.1667, 0.461], ["N", 0.8333, 0.5, 0.461], ["N", 0.0, 0.8333, 0.461], ["N", 1.0, 0.3333, 0.461], ["Ga", 0.1667, 0.6667, 0.4204], ["Ga", 0.3333, 1.0, 0.4204], ["Ga", 0.1667, 0.1667, 0.4204], ["Ga", 0.3333, 0.5, 0.4204], ["Ga", 0.5, 0.8333, 0.4204], ["Ga", 0.5, 0.3333, 0.4204], ["Ga", 0.6667, 0.6667, 0.4204], ["Ga", 0.8333, 1.0, 0.4204], ["Ga", 0.6667, 0.1667, 0.4204], ["Ga", 0.8333, 0.5, 0.4204], ["Ga", 0.0, 0.8333, 0.4204], ["Ga", 1.0, 0.3333, 0.4204], ["N", 0.0, 0.5, 0.4071], ["N", 0.1667, 0.8333, 0.4071], ["N", 0.0, 0.0, 0.4071], ["N", 0.1667, 0.3333, 0.4071], ["N", 0.3333, 0.6667, 0.4071], ["N", 0.3333, 0.1667, 0.4071], ["N", 0.5, 0.5, 0.4071], ["N", 0.6667, 0.8333, 0.4071], ["N", 0.5, 0.0, 0.4071], ["N", 0.6667, 0.3333, 0.4071], ["N", 0.8333, 0.6667, 0.4071], ["N", 0.8333, 0.1667, 0.4071], ["Ga", 0.0, 0.5, 0.3665], ["Ga", 0.1667, 0.8333, 0.3665], ["Ga", 0.0, 0.0, 0.3665], ["Ga", 0.1667, 0.3333, 0.3665], ["Ga", 0.3333, 0.6667, 0.3665], ["Ga", 0.3333, 0.1667, 0.3665], ["Ga", 0.5, 0.5, 0.3665], ["Ga", 0.6667, 0.8333, 0.3665], ["Ga", 0.5, 0.0, 0.3665], ["Ga", 0.6667, 0.3333, 0.3665], ["Ga", 0.8333, 0.6667, 0.3665], ["Ga", 0.8333, 0.1667, 0.3665], ["N", 0.1667, 0.6667, 0.3532], ["N", 0.3333, 1.0, 0.3532], ["N", 0.1667, 0.1667, 0.3532], ["N", 0.3333, 0.5, 0.3532], ["N", 0.5, 0.8333, 0.3532], ["N", 0.5, 0.3333, 0.3532], ["N", 0.6667, 0.6667, 0.3532], ["N", 0.8333, 1.0, 0.3532], ["N", 0.6667, 0.1667, 0.3532], ["N", 0.8333, 0.5, 0.3532], ["N", 0.0, 0.8333, 0.3532], ["N", 1.0, 0.3333, 0.3532], ["H", 0.3333, 1.0, 0.3321], ["H", 0.1667, 0.1667, 0.3321], ["H", 0.3333, 0.5, 0.3321], ["H", 0.5, 0.8333, 0.3321], ["H", 0.6667, 0.6667, 0.3321], ["H", 0.6667, 0.1667, 0.3321], ["H", 0.8333, 0.5, 0.3321], ["H", 0.0, 0.8333, 0.3321], ["H", 1.0, 0.3333, 0.3321], ["Ga", 0.001, 0.5017, 0.0008], ["Ga", 0.1676, 0.8348, 0.0026], ["Ga", 0.001, 0.0015, 0.0002], ["Ga", 0.1665, 0.333, 0.0005], ["Ga", 0.3362, 0.6671, 0.0012], ["Ga", 0.3338, 0.1657, 0.0013], ["Ga", 0.5005, 0.4995, 0.0001], ["Ga", 0.6721, 0.8378, 0.9989], ["Ga", 0.4971, 0.9985, 0.9995], ["Ga", 0.6656, 0.3305, 0.9997], ["Ga", 0.8369, 0.6696, 0.0001], ["Ga", 0.8328, 0.1683, 0.9986], ["N", 0.1685, 0.668, 0.014], ["N", 0.3347, 0.0006, 0.0145], ["N", 0.1676, 0.1678, 0.0132], ["N", 0.3345, 0.4991, 0.0138], ["N", 0.5029, 0.8346, 0.0126], ["N", 0.502, 0.3336, 0.0139], ["N", 0.6683, 0.6682, 0.0123], ["N", 0.837, 0.0055, 0.0134], ["N", 0.6658, 0.1648, 0.0126], ["N", 0.8319, 0.4989, 0.0124], ["N", 0.0011, 0.8358, 0.0145], ["N", 0.9981, 0.3328, 0.0133], ["Ga", 0.167, 0.6667, 0.0543], ["Ga", 0.3341, 0.0004, 0.0544], ["Ga", 0.1666, 0.1666, 0.0538], ["Ga", 0.3336, 0.4996, 0.054], ["Ga", 0.501, 0.8339, 0.0534], ["Ga", 0.5006, 0.3336, 0.054], ["Ga", 0.6669, 0.6672, 0.0532], ["Ga", 0.834, 0.0011, 0.0535], ["Ga", 0.6669, 0.1663, 0.0534], ["Ga", 0.8329, 0.4998, 0.0535], ["Ga", 0.0, 0.834, 0.0543], ["Ga", 0.9993, 0.3325, 0.0536], ["N", 0.0, 0.5, 0.0671], ["N", 0.1667, 0.8333, 0.0671], ["N", 0.0, 0.0, 0.0671], ["N", 0.1667, 0.3333, 0.0671], ["N", 0.3333, 0.6667, 0.0671], ["N", 0.3333, 0.1667, 0.0671], ["N", 0.5, 0.5, 0.0671], ["N", 0.6667, 0.8333, 0.0671], ["N", 0.5, 0.0, 0.0671], ["N", 0.6667, 0.3333, 0.0671], ["N", 0.8333, 0.6667, 0.0671], ["N", 0.8333, 0.1667, 0.0671], ["Ga", 0.0, 0.5, 0.1077], ["Ga", 0.1667, 0.8333, 0.1077], ["Ga", 0.0, 0.0, 0.1077], ["Ga", 0.1667, 0.3333, 0.1077], ["Ga", 0.3333, 0.6667, 0.1077], ["Ga", 0.3333, 0.1667, 0.1077], ["Ga", 0.5, 0.5, 0.1077], ["Ga", 0.6667, 0.8333, 0.1077], ["Ga", 0.5, 0.0, 0.1077], ["Ga", 0.6667, 0.3333, 0.1077], ["Ga", 0.8333, 0.6667, 0.1077], ["Ga", 0.8333, 0.1667, 0.1077], ["N", 0.1667, 0.6667, 0.121], ["N", 0.3333, 1.0, 0.121], ["N", 0.1667, 0.1667, 0.121], ["N", 0.3333, 0.5, 0.121], ["N", 0.5, 0.8333, 0.121], ["N", 0.5, 0.3333, 0.121], ["N", 0.6667, 0.6667, 0.121], ["N", 0.8333, 1.0, 0.121], ["N", 0.6667, 0.1667, 0.121], ["N", 0.8333, 0.5, 0.121], ["N", 0.0, 0.8333, 0.121], ["N", 1.0, 0.3333, 0.121], ["Ga", 0.1667, 0.6667, 0.1616], ["Ga", 0.3333, 1.0, 0.1616], ["Ga", 0.1667, 0.1667, 0.1616], ["Ga", 0.3333, 0.5, 0.1616], ["Ga", 0.5, 0.8333, 0.1616], ["Ga", 0.5, 0.3333, 0.1616], ["Ga", 0.6667, 0.6667, 0.1616], ["Ga", 0.8333, 1.0, 0.1616], ["Ga", 0.6667, 0.1667, 0.1616], ["Ga", 0.8333, 0.5, 0.1616], ["Ga", 0.0, 0.8333, 0.1616], ["Ga", 1.0, 0.3333, 0.1616], ["N", 0.0, 0.5, 0.1749], ["N", 0.1667, 0.8333, 0.1749], ["N", 0.0, 0.0, 0.1749], ["N", 0.1667, 0.3333, 0.1749], ["N", 0.3333, 0.6667, 0.1749], ["N", 0.3333, 0.1667, 0.1749], ["N", 0.5, 0.5, 0.1749], ["N", 0.6667, 0.8333, 0.1749], ["N", 0.5, 0.0, 0.1749], ["N", 0.6667, 0.3333, 0.1749], ["N", 0.8333, 0.6667, 0.1749], ["N", 0.8333, 0.1667, 0.1749], ["Ga", 0.0, 0.5, 0.2155], ["Ga", 0.1667, 0.8333, 0.2155], ["Ga", 0.0, 0.0, 0.2155], ["Ga", 0.1667, 0.3333, 0.2155], ["Ga", 0.3333, 0.6667, 0.2155], ["Ga", 0.3333, 0.1667, 0.2155], ["Ga", 0.5, 0.5, 0.2155], ["Ga", 0.6667, 0.8333, 0.2155], ["Ga", 0.5, 0.0, 0.2155], ["Ga", 0.6667, 0.3333, 0.2155], ["Ga", 0.8333, 0.6667, 0.2155], ["Ga", 0.8333, 0.1667, 0.2155], ["N", 0.1667, 0.6667, 0.2288], ["N", 0.3333, 1.0, 0.2288], ["N", 0.1667, 0.1667, 0.2288], ["N", 0.3333, 0.5, 0.2288], ["N", 0.5, 0.8333, 0.2288], ["N", 0.5, 0.3333, 0.2288], ["N", 0.6667, 0.6667, 0.2288], ["N", 0.8333, 1.0, 0.2288], ["N", 0.6667, 0.1667, 0.2288], ["N", 0.8333, 0.5, 0.2288], ["N", 0.0, 0.8333, 0.2288], ["N", 1.0, 0.3333, 0.2288], ["H", 0.3333, 1.0, 0.2499], ["H", 0.1667, 0.1667, 0.2499], ["H", 0.3333, 0.5, 0.2499], ["H", 0.5, 0.8333, 0.2499], ["H", 0.6667, 0.6667, 0.2499], ["H", 0.6667, 0.1667, 0.2499], ["H", 0.8333, 0.5, 0.2499], ["H", 0.0, 0.8333, 0.2499], ["H", 1.0, 0.3333, 0.2499], ["Ta", 0.463, 0.708, 0.8441], ["N", 0.215, 0.3561, 0.7149], ["O", 0.341, 0.1816, 0.6199], ["Ta", 0.6338, 0.3801, 0.7597], ["Ta", 0.1588, 0.7227, 0.8905], ["Ta", 0.4658, 0.4916, 0.8999], ["O", 0.0705, 0.0713, 0.8311], ["O", 0.4961, 0.366, 0.7337], ["O", 0.8588, 0.8563, 0.9199], ["O", 0.7527, 0.5868, 0.8811], ["O", 0.1534, 0.3445, 0.9623], ["N", 0.058, 0.457, 0.7597], ["O", 0.6393, 0.3058, 0.9604], ["O", 0.9727, 0.6031, 0.7171], ["O", 0.5227, 0.9286, 0.8605], ["O", 0.0026, 0.9982, 0.9615], ["O", 0.9391, 0.8895, 0.8657], ["O", 0.1343, 0.7511, 0.762], ["O", 0.8993, 0.718, 0.6232], ["N", 0.2961, 0.6577, 0.8694], ["Ge", 0.1262, 0.6678, 0.6976], ["Ta", 0.5763, 0.2326, 0.829], ["O", 0.7498, 0.2935, 0.9068], ["Ge", 0.6871, 0.0059, 0.8402], ["O", 0.334, 0.0005, 0.7628], ["O", 0.6927, 0.2707, 0.7489], ["Ge", 0.1948, 0.482, 0.8811], ["Ge", 0.1998, 0.4852, 0.737], ["O", 0.499, 0.4732, 0.9623], ["N", 0.0626, 0.6222, 0.6631], ["Ge", 0.9967, 0.879, 0.6427], ["O", 0.4629, 0.1747, 0.861], ["O", 0.5535, 0.3128, 0.7957], ["Ge", 0.1619, 0.666, 0.6317], ["O", 0.2908, 0.5128, 0.6606], ["Ge", 0.7479, 0.6939, 0.6837], ["O", 0.6113, 0.8602, 0.8185], ["O", 0.3231, 0.6428, 0.9632], ["O", 0.222, 0.1612, 0.8797], ["O", 0.4698, 0.1261, 0.6659], ["O", 0.4103, 0.791, 0.7723], ["Ta", 0.0369, 0.1296, 0.8692], ["Ta", 0.7743, 0.7648, 0.8858], ["O", 0.6452, 0.9992, 0.6709], ["O", 0.4553, 0.0871, 0.9144], ["O", 0.7189, 0.4094, 0.6183], ["O", 0.2142, 0.852, 0.7051], ["Ge", 0.4602, 0.663, 0.7773], ["O", 0.7666, 0.5531, 0.6724], ["N", 0.8193, 0.5655, 0.7635], ["O", 0.3161, 0.6657, 0.6197], ["O", 0.4784, 0.4984, 0.62], ["O", 0.0285, 0.51, 0.9631], ["Ge", 0.3188, 0.0808, 0.8891], ["Ge", 0.9873, 0.5652, 0.7523], ["O", 0.416, 0.0328, 0.815], ["Ge", 0.3365, 0.2883, 0.7152], ["O", 0.888, 0.8493, 0.6714], ["O", 0.0984, 0.5159, 0.9075], ["O", 0.6895, 0.1536, 0.8254], ["Ge", 0.8489, 0.5626, 0.8539], ["Ta", 0.4687, 0.6295, 0.641], ["O", 0.1424, 0.3105, 0.6176], ["O", 0.5848, 0.6594, 0.6717], ["O", 0.4814, 0.3388, 0.9138], ["Ge", 0.3253, 0.1399, 0.6545], ["O", 0.3498, 0.1686, 0.9631], ["Ta", 0.8101, 0.737, 0.7568], ["O", 0.6029, 0.6549, 0.9128], ["Ge", 0.2104, 0.3494, 0.6767], ["Ge", 0.3733, 0.9274, 0.8455], ["O", 0.2404, 0.6189, 0.7112], ["Ta", 0.1712, 0.5024, 0.9452], ["Ta", 0.1817, 0.9306, 0.736], ["O", 0.8372, 0.1617, 0.6211], ["O", 0.9844, 0.0113, 0.6211], ["O", 0.8976, 0.8622, 0.7892], ["O", 0.8611, 0.6852, 0.83], ["O", 0.5475, 0.0385, 0.618], ["O", 0.7096, 0.8752, 0.9625], ["O", 0.9755, 0.1114, 0.9062], ["N", 0.6882, 0.0132, 0.9146], ["O", 0.187, 0.8227, 0.6179], ["O", 0.8483, 0.0747, 0.8551], ["Ta", 0.8506, 0.4877, 0.6471], ["O", 0.5972, 0.783, 0.6194], ["O", 0.2824, 0.7958, 0.9214], ["Ta", 0.8248, 0.0151, 0.9367], ["O", 0.8909, 0.7027, 0.9634], ["O", 0.1072, 0.3267, 0.8636], ["O", 0.9923, 0.87, 0.7407], ["O", 0.1762, 0.8633, 0.9643], ["O", 0.1434, 0.8621, 0.8109], ["O", 0.4235, 0.6, 0.8117], ["Ta", 0.658, 0.1555, 0.9296], ["Ta", 0.2928, 0.8539, 0.7878], ["N", 0.3311, 0.2776, 0.6768], ["O", 0.3293, 0.7793, 0.8235], ["O", 0.0164, 0.7367, 0.9102], ["O", 0.006, 0.5186, 0.6168], ["O", 0.7935, 0.3145, 0.6621], ["O", 0.2445, 0.1134, 0.7264], ["O", 0.0146, 0.6004, 0.8627], ["O", 0.7267, 0.3997, 0.8418], ["O", 0.0342, 0.221, 0.6679], ["O", 0.6431, 0.7805, 0.8648], ["Ge", 0.3291, 0.9548, 0.9402], ["O", 0.6324, 0.7016, 0.7696], ["Ta", 0.6308, 0.1235, 0.6516], ["Ta", 0.9936, 0.8812, 0.8222], ["Ta", 0.0128, 0.8487, 0.9413], ["O", 0.4464, 0.5242, 0.8631], ["O", 0.2881, 0.4598, 0.9118], ["O", 0.8143, 0.1647, 0.9591], ["O", 0.2072, 0.9966, 0.9215], ["Ge", 0.9948, 0.1796, 0.6332], ["O", 0.7432, 0.7053, 0.7195], ["Ge", 0.4919, 0.3216, 0.9503], ["N", 0.2487, 0.9083, 0.8709], ["O", 0.356, 0.5271, 0.7555], ["O", 0.4796, 0.9991, 0.9612], ["O", 0.159, 0.9812, 0.6587]]}, "structure_after_r2scan": {"lattice_angstrom": [[9.567, 5.524, 0.0], [-9.567, 5.524, 0.0], [0.0, 0.0, 48.209]], "sites_fractional": [["Ga", 0.9969, 0.4986, 0.5784], ["Ga", 0.1714, 0.8349, 0.5808], ["Ga", 0.9989, 0.003, 0.5807], ["Ga", 0.1654, 0.3333, 0.5805], ["Ga", 0.3328, 0.6697, 0.5805], ["Ga", 0.3327, 0.1663, 0.5831], ["Ga", 0.4998, 0.4988, 0.582], ["Ga", 0.6575, 0.8286, 0.5837], ["Ga", 0.5026, 0.0058, 0.5816], ["Ga", 0.6712, 0.3428, 0.582], ["Ga", 0.8422, 0.6747, 0.5843], ["Ga", 0.8285, 0.1665, 0.5819], ["N", 0.1663, 0.6658, 0.5672], ["N", 0.3355, 0.0029, 0.5685], ["N", 0.1668, 0.1663, 0.5682], ["N", 0.3337, 0.5018, 0.5686], ["N", 0.4983, 0.8366, 0.5682], ["N", 0.4999, 0.3334, 0.5692], ["N", 0.6705, 0.6673, 0.5703], ["N", 0.8269, 0.9964, 0.5696], ["N", 0.6695, 0.1752, 0.5683], ["N", 0.8356, 0.5093, 0.5677], ["N", 0.0043, 0.8392, 0.569], ["N", 0.9965, 0.331, 0.5677], ["Ga", 0.1671, 0.6669, 0.5273], ["Ga", 0.334, 0.0009, 0.5283], ["Ga", 0.1672, 0.1663, 0.528], ["Ga", 0.3335, 0.5003, 0.5281], ["Ga", 0.5002, 0.8342, 0.5281], ["Ga", 0.4999, 0.333, 0.5286], ["Ga", 0.6679, 0.667, 0.5291], ["Ga", 0.8317, 0.9991, 0.5286], ["Ga", 0.6674, 0.1683, 0.5282], ["Ga", 0.833, 0.5016, 0.5278], ["Ga", 0.0001, 0.8335, 0.5283], ["Ga", 0.9993, 0.3325, 0.5277], ["N", 0.0, 0.5, 0.5148], ["N", 0.1667, 0.8333, 0.5148], ["N", 0.0, 0.0, 0.5148], ["N", 0.1667, 0.3333, 0.5148], ["N", 0.3333, 0.6667, 0.5148], ["N", 0.3333, 0.1667, 0.5148], ["N", 0.5, 0.5, 0.5148], ["N", 0.6667, 0.8333, 0.5148], ["N", 0.5, 0.0, 0.5148], ["N", 0.6667, 0.3333, 0.5148], ["N", 0.8333, 0.6667, 0.5148], ["N", 0.8333, 0.1667, 0.5148], ["Ga", 0.0, 0.5, 0.4742], ["Ga", 0.1667, 0.8333, 0.4742], ["Ga", 0.0, 0.0, 0.4742], ["Ga", 0.1667, 0.3333, 0.4742], ["Ga", 0.3333, 0.6667, 0.4742], ["Ga", 0.3333, 0.1667, 0.4742], ["Ga", 0.5, 0.5, 0.4742], ["Ga", 0.6667, 0.8333, 0.4742], ["Ga", 0.5, 0.0, 0.4742], ["Ga", 0.6667, 0.3333, 0.4742], ["Ga", 0.8333, 0.6667, 0.4742], ["Ga", 0.8333, 0.1667, 0.4742], ["N", 0.1667, 0.6667, 0.461], ["N", 0.3333, 1.0, 0.461], ["N", 0.1667, 0.1667, 0.461], ["N", 0.3333, 0.5, 0.461], ["N", 0.5, 0.8333, 0.461], ["N", 0.5, 0.3333, 0.461], ["N", 0.6667, 0.6667, 0.461], ["N", 0.8333, 1.0, 0.461], ["N", 0.6667, 0.1667, 0.461], ["N", 0.8333, 0.5, 0.461], ["N", 0.0, 0.8333, 0.461], ["N", 1.0, 0.3333, 0.461], ["Ga", 0.1667, 0.6667, 0.4204], ["Ga", 0.3333, 1.0, 0.4204], ["Ga", 0.1667, 0.1667, 0.4204], ["Ga", 0.3333, 0.5, 0.4204], ["Ga", 0.5, 0.8333, 0.4204], ["Ga", 0.5, 0.3333, 0.4204], ["Ga", 0.6667, 0.6667, 0.4204], ["Ga", 0.8333, 1.0, 0.4204], ["Ga", 0.6667, 0.1667, 0.4204], ["Ga", 0.8333, 0.5, 0.4204], ["Ga", 0.0, 0.8333, 0.4204], ["Ga", 1.0, 0.3333, 0.4204], ["N", 0.0, 0.5, 0.4071], ["N", 0.1667, 0.8333, 0.4071], ["N", 0.0, 0.0, 0.4071], ["N", 0.1667, 0.3333, 0.4071], ["N", 0.3333, 0.6667, 0.4071], ["N", 0.3333, 0.1667, 0.4071], ["N", 0.5, 0.5, 0.4071], ["N", 0.6667, 0.8333, 0.4071], ["N", 0.5, 0.0, 0.4071], ["N", 0.6667, 0.3333, 0.4071], ["N", 0.8333, 0.6667, 0.4071], ["N", 0.8333, 0.1667, 0.4071], ["Ga", 0.0, 0.5, 0.3665], ["Ga", 0.1667, 0.8333, 0.3665], ["Ga", 0.0, 0.0, 0.3665], ["Ga", 0.1667, 0.3333, 0.3665], ["Ga", 0.3333, 0.6667, 0.3665], ["Ga", 0.3333, 0.1667, 0.3665], ["Ga", 0.5, 0.5, 0.3665], ["Ga", 0.6667, 0.8333, 0.3665], ["Ga", 0.5, 0.0, 0.3665], ["Ga", 0.6667, 0.3333, 0.3665], ["Ga", 0.8333, 0.6667, 0.3665], ["Ga", 0.8333, 0.1667, 0.3665], ["N", 0.1667, 0.6667, 0.3532], ["N", 0.3333, 1.0, 0.3532], ["N", 0.1667, 0.1667, 0.3532], ["N", 0.3333, 0.5, 0.3532], ["N", 0.5, 0.8333, 0.3532], ["N", 0.5, 0.3333, 0.3532], ["N", 0.6667, 0.6667, 0.3532], ["N", 0.8333, 1.0, 0.3532], ["N", 0.6667, 0.1667, 0.3532], ["N", 0.8333, 0.5, 0.3532], ["N", 0.0, 0.8333, 0.3532], ["N", 1.0, 0.3333, 0.3532], ["H", 0.3333, 1.0, 0.3321], ["H", 0.1667, 0.1667, 0.3321], ["H", 0.3333, 0.5, 0.3321], ["H", 0.5, 0.8333, 0.3321], ["H", 0.6667, 0.6667, 0.3321], ["H", 0.6667, 0.1667, 0.3321], ["H", 0.8333, 0.5, 0.3321], ["H", 0.0, 0.8333, 0.3321], ["H", 1.0, 0.3333, 0.3321], ["Ga", 0.0006, 0.4998, 0.0007], ["Ga", 0.1659, 0.8312, 0.0031], ["Ga", 0.9997, 0.9983, 0.0002], ["Ga", 0.1652, 0.3315, 0.0004], ["Ga", 0.3356, 0.664, 0.0017], ["Ga", 0.3313, 0.1627, 0.0014], ["Ga", 0.4995, 0.4961, 0.9996], ["Ga", 0.6699, 0.8339, 0.9993], ["Ga", 0.4943, 0.994, 0.9997], ["Ga", 0.6637, 0.3262, 0.9997], ["Ga", 0.835, 0.6659, 0.0006], ["Ga", 0.8309, 0.1645, 0.9986], ["N", 0.1679, 0.6651, 0.0143], ["N", 0.333, 0.998, 0.0146], ["N", 0.1654, 0.1655, 0.0132], ["N", 0.3342, 0.4958, 0.0139], ["N", 0.502, 0.8321, 0.0131], ["N", 0.501, 0.3306, 0.0139], ["N", 0.6665, 0.6646, 0.0124], ["N", 0.8358, 0.0026, 0.0133], ["N", 0.6639, 0.1607, 0.0125], ["N", 0.8305, 0.4951, 0.0124], ["N", 0.9995, 0.833, 0.0146], ["N", 0.9962, 0.33, 0.0131], ["Ga", 0.1669, 0.6663, 0.0544], ["Ga", 0.334, 0.0002, 0.0544], ["Ga", 0.1662, 0.1665, 0.0537], ["Ga", 0.3337, 0.4991, 0.054], ["Ga", 0.5008, 0.8337, 0.0536], ["Ga", 0.5005, 0.3334, 0.0539], ["Ga", 0.6664, 0.6665, 0.0533], ["Ga", 0.8339, 0.0009, 0.0535], ["Ga", 0.6666, 0.1658, 0.0533], ["Ga", 0.8327, 0.4991, 0.0535], ["Ga", 0.9997, 0.8338, 0.0544], ["Ga", 0.999, 0.3322, 0.0535], ["N", 0.0, 0.5, 0.0671], ["N", 0.1667, 0.8333, 0.0671], ["N", 0.0, 0.0, 0.0671], ["N", 0.1667, 0.3333, 0.0671], ["N", 0.3333, 0.6667, 0.0671], ["N", 0.3333, 0.1667, 0.0671], ["N", 0.5, 0.5, 0.0671], ["N", 0.6667, 0.8333, 0.0671], ["N", 0.5, 0.0, 0.0671], ["N", 0.6667, 0.3333, 0.0671], ["N", 0.8333, 0.6667, 0.0671], ["N", 0.8333, 0.1667, 0.0671], ["Ga", 0.0, 0.5, 0.1077], ["Ga", 0.1667, 0.8333, 0.1077], ["Ga", 0.0, 0.0, 0.1077], ["Ga", 0.1667, 0.3333, 0.1077], ["Ga", 0.3333, 0.6667, 0.1077], ["Ga", 0.3333, 0.1667, 0.1077], ["Ga", 0.5, 0.5, 0.1077], ["Ga", 0.6667, 0.8333, 0.1077], ["Ga", 0.5, 0.0, 0.1077], ["Ga", 0.6667, 0.3333, 0.1077], ["Ga", 0.8333, 0.6667, 0.1077], ["Ga", 0.8333, 0.1667, 0.1077], ["N", 0.1667, 0.6667, 0.121], ["N", 0.3333, 1.0, 0.121], ["N", 0.1667, 0.1667, 0.121], ["N", 0.3333, 0.5, 0.121], ["N", 0.5, 0.8333, 0.121], ["N", 0.5, 0.3333, 0.121], ["N", 0.6667, 0.6667, 0.121], ["N", 0.8333, 1.0, 0.121], ["N", 0.6667, 0.1667, 0.121], ["N", 0.8333, 0.5, 0.121], ["N", 0.0, 0.8333, 0.121], ["N", 1.0, 0.3333, 0.121], ["Ga", 0.1667, 0.6667, 0.1616], ["Ga", 0.3333, 1.0, 0.1616], ["Ga", 0.1667, 0.1667, 0.1616], ["Ga", 0.3333, 0.5, 0.1616], ["Ga", 0.5, 0.8333, 0.1616], ["Ga", 0.5, 0.3333, 0.1616], ["Ga", 0.6667, 0.6667, 0.1616], ["Ga", 0.8333, 1.0, 0.1616], ["Ga", 0.6667, 0.1667, 0.1616], ["Ga", 0.8333, 0.5, 0.1616], ["Ga", 0.0, 0.8333, 0.1616], ["Ga", 1.0, 0.3333, 0.1616], ["N", 0.0, 0.5, 0.1749], ["N", 0.1667, 0.8333, 0.1749], ["N", 0.0, 0.0, 0.1749], ["N", 0.1667, 0.3333, 0.1749], ["N", 0.3333, 0.6667, 0.1749], ["N", 0.3333, 0.1667, 0.1749], ["N", 0.5, 0.5, 0.1749], ["N", 0.6667, 0.8333, 0.1749], ["N", 0.5, 0.0, 0.1749], ["N", 0.6667, 0.3333, 0.1749], ["N", 0.8333, 0.6667, 0.1749], ["N", 0.8333, 0.1667, 0.1749], ["Ga", 0.0, 0.5, 0.2155], ["Ga", 0.1667, 0.8333, 0.2155], ["Ga", 0.0, 0.0, 0.2155], ["Ga", 0.1667, 0.3333, 0.2155], ["Ga", 0.3333, 0.6667, 0.2155], ["Ga", 0.3333, 0.1667, 0.2155], ["Ga", 0.5, 0.5, 0.2155], ["Ga", 0.6667, 0.8333, 0.2155], ["Ga", 0.5, 0.0, 0.2155], ["Ga", 0.6667, 0.3333, 0.2155], ["Ga", 0.8333, 0.6667, 0.2155], ["Ga", 0.8333, 0.1667, 0.2155], ["N", 0.1667, 0.6667, 0.2288], ["N", 0.3333, 1.0, 0.2288], ["N", 0.1667, 0.1667, 0.2288], ["N", 0.3333, 0.5, 0.2288], ["N", 0.5, 0.8333, 0.2288], ["N", 0.5, 0.3333, 0.2288], ["N", 0.6667, 0.6667, 0.2288], ["N", 0.8333, 1.0, 0.2288], ["N", 0.6667, 0.1667, 0.2288], ["N", 0.8333, 0.5, 0.2288], ["N", 0.0, 0.8333, 0.2288], ["N", 1.0, 0.3333, 0.2288], ["H", 0.3333, 1.0, 0.2499], ["H", 0.1667, 0.1667, 0.2499], ["H", 0.3333, 0.5, 0.2499], ["H", 0.5, 0.8333, 0.2499], ["H", 0.6667, 0.6667, 0.2499], ["H", 0.6667, 0.1667, 0.2499], ["H", 0.8333, 0.5, 0.2499], ["H", 0.0, 0.8333, 0.2499], ["H", 1.0, 0.3333, 0.2499], ["Ta", 0.4515, 0.6885, 0.845], ["N", 0.2027, 0.3404, 0.7151], ["O", 0.329, 0.1682, 0.6202], ["Ta", 0.6183, 0.3579, 0.7594], ["Ta", 0.1361, 0.6928, 0.8904], ["Ta", 0.4638, 0.4793, 0.9012], ["O", 0.0573, 0.0477, 0.8312], ["O", 0.479, 0.3462, 0.7343], ["O", 0.8517, 0.8441, 0.9207], ["O", 0.7323, 0.5674, 0.8822], ["O", 0.1538, 0.3487, 0.9625], ["N", 0.0366, 0.4321, 0.7594], ["O", 0.6313, 0.2907, 0.9606], ["O", 0.9586, 0.5837, 0.717], ["O", 0.5116, 0.9064, 0.8607], ["O", 0.9991, 0.989, 0.9615], ["O", 0.928, 0.868, 0.8663], ["O", 0.1202, 0.7288, 0.7624], ["O", 0.8932, 0.7137, 0.6231], ["N", 0.2817, 0.6352, 0.8695], ["Ge", 0.1153, 0.6515, 0.6985], ["Ta", 0.5615, 0.2052, 0.8288], ["O", 0.7303, 0.2748, 0.9062], ["Ge", 0.6768, 0.9836, 0.8404], ["O", 0.3197, 0.9782, 0.7637], ["O", 0.676, 0.2503, 0.7471], ["Ge", 0.1886, 0.4608, 0.882], ["Ge", 0.1824, 0.464, 0.7379], ["O", 0.5007, 0.4666, 0.9619], ["N", 0.0554, 0.6113, 0.6635], ["Ge", 0.9853, 0.8718, 0.6431], ["O", 0.4457, 0.1351, 0.8608], ["O", 0.5433, 0.287, 0.7954], ["Ge", 0.1547, 0.6585, 0.6322], ["O", 0.2829, 0.5023, 0.6607], ["Ge", 0.7382, 0.6852, 0.6841], ["O", 0.5982, 0.8396, 0.8184], ["O", 0.329, 0.6426, 0.964], ["O", 0.2119, 0.136, 0.8796], ["O", 0.4558, 0.1105, 0.6667], ["O", 0.3952, 0.7671, 0.7727], ["Ta", 0.0282, 0.1088, 0.8691], ["Ta", 0.7632, 0.7497, 0.8871], ["O", 0.6298, 0.9849, 0.6702], ["O", 0.4433, 0.0587, 0.9141], ["O", 0.7146, 0.4014, 0.6185], ["O", 0.2028, 0.8352, 0.7059], ["Ge", 0.4442, 0.6392, 0.7783], ["O", 0.7606, 0.5476, 0.6719], ["N", 0.8038, 0.5443, 0.7634], ["O", 0.3095, 0.6587, 0.6201], ["O", 0.4715, 0.4897, 0.6201], ["O", 0.0315, 0.5135, 0.9631], ["Ge", 0.3048, 0.0526, 0.8895], ["Ge", 0.9707, 0.5443, 0.7524], ["O", 0.4037, 0.0082, 0.8145], ["Ge", 0.3204, 0.2688, 0.7158], ["O", 0.8743, 0.8423, 0.6713], ["O", 0.0865, 0.4932, 0.9074], ["O", 0.6788, 0.1318, 0.8254], ["Ge", 0.8248, 0.5367, 0.8552], ["Ta", 0.4608, 0.6205, 0.641], ["O", 0.1365, 0.3045, 0.6174], ["O", 0.5752, 0.6493, 0.6719], ["O", 0.475, 0.3214, 0.914], ["Ge", 0.3133, 0.1268, 0.6549], ["O", 0.3405, 0.1636, 0.9634], ["Ta", 0.7949, 0.7163, 0.7574], ["O", 0.594, 0.6475, 0.9138], ["Ge", 0.2028, 0.3396, 0.6771], ["Ge", 0.3629, 0.9088, 0.8461], ["O", 0.228, 0.6011, 0.7124], ["Ta", 0.1751, 0.5076, 0.9452], ["Ta", 0.1682, 0.9116, 0.7369], ["O", 0.8317, 0.158, 0.6209], ["O", 0.9778, 0.0063, 0.6212], ["O", 0.8799, 0.8381, 0.7901], ["O", 0.8446, 0.6595, 0.8308], ["O", 0.541, 0.0383, 0.6179], ["O", 0.7061, 0.8641, 0.9629], ["O", 0.9687, 0.0949, 0.9061], ["N", 0.6819, 0.9992, 0.9149], ["O", 0.1825, 0.8157, 0.6182], ["O", 0.8384, 0.0554, 0.8555], ["Ta", 0.8441, 0.4778, 0.6478], ["O", 0.5896, 0.7734, 0.6192], ["O", 0.2606, 0.7587, 0.9228], ["Ta", 0.8194, 0.0042, 0.9369], ["O", 0.8863, 0.692, 0.9639], ["O", 0.1028, 0.3061, 0.8641], ["O", 0.9779, 0.8471, 0.7417], ["O", 0.1691, 0.8483, 0.9648], ["O", 0.1275, 0.8383, 0.8116], ["O", 0.4123, 0.579, 0.8129], ["Ta", 0.6462, 0.1388, 0.9296], ["Ta", 0.2786, 0.8305, 0.7884], ["N", 0.319, 0.2628, 0.6773], ["O", 0.3158, 0.758, 0.8242], ["O", 0.0028, 0.7214, 0.9101], ["O", 0.9992, 0.5124, 0.6168], ["O", 0.7831, 0.3049, 0.6631], ["O", 0.2284, 0.094, 0.7269], ["O", 0.99, 0.5711, 0.864], ["O", 0.7019, 0.3738, 0.8436], ["O", 0.0262, 0.2145, 0.6678], ["O", 0.6362, 0.7669, 0.8649], ["Ge", 0.3183, 0.9243, 0.94], ["O", 0.6138, 0.6722, 0.77], ["Ta", 0.6197, 0.1147, 0.6522], ["Ta", 0.9774, 0.8567, 0.8229], ["Ta", 0.006, 0.8372, 0.9415], ["O", 0.4389, 0.509, 0.8645], ["O", 0.2855, 0.4489, 0.9126], ["O", 0.8086, 0.1542, 0.959], ["O", 0.2, 0.9754, 0.9222], ["Ge", 0.9883, 0.1746, 0.6332], ["O", 0.7296, 0.6889, 0.7198], ["Ge", 0.486, 0.3102, 0.9505], ["N", 0.2345, 0.8791, 0.8716], ["O", 0.3339, 0.5005, 0.7576], ["O", 0.4702, 0.9825, 0.9613], ["O", 0.1477, 0.968, 0.6591]]}, "definitions": "The barrier for holes is the channel's valence edge less the insulator's, and that for electrons is the insulator's conduction edge less the channel's. By our own rule, the glass's valence edge passes over one filled level for every 20 anions, which in oxides usually puts it 0.2 to 0.7 eV under the highest, and with nitrogen can put it further. Its conduction edge passes over up to as many empty levels that are spread over fewer than ten atoms.", "run_times": ["r²SCAN and HSE06 on the channel's crystal (4 atoms): 11 s on 16 vCPUs (Intel Xeon).", "melt, quench and vibrations of the glass with PET-MAD, 6 runs (107 atoms): 2,530 to 3,588 s each on 4 vCPUs (AMD EPYC).", "r²SCAN relaxation of the glass in the DFT code, 6 runs (107 atoms): 284 to 947 s each on 16 vCPUs (AMD EPYC, Intel Xeon).", "levels of the glass in the DFT code, once with HSE06 and twice with dielectric-dependent PBE0, 6 runs (107 atoms): 314 to 461 s each on 16 vCPUs (AMD EPYC, Intel Xeon).", "melt and quench of the insulator on the channel with PET-MAD, 10 runs (290 atoms): 833 to 2,041 s each on 16 vCPUs (AMD EPYC, Intel Xeon).", "r²SCAN relaxation of the stack in the DFT code, 10 runs (380 atoms): 496 to 804 s each on 16 vCPUs (AMD EPYC, Intel Xeon)."]}